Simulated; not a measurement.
{"formula": "KCdCrCl6", "space_group": "P-31c", "property": "refractive index and optical absorption", "method": {"name": "r²SCAN+U+rVV10 by independent particles, moved to HSE06's gap, without excitons, local fields, phonons or spin–orbit coupling", "program": "dft", "known_error": "We have no test on magnets, and in our tests on 54 other crystals with direct gaps over 1.2 eV, it missed the refractive index measured below the gap by 3% on average."}, "notes": ["In a magnet one shift for all transitions is crude, and those within an ion's own shell, which colour many such crystals, are missing.", "The onsets share the error of HSE06's gap. In our tests on 44 magnetic insulators of 3d metals, HSE06 missed the measured gap, mostly an edge of absorption, by 0.7 eV on average, and was usually too wide.", "The remaining notes are on the crystal's structure and ground state.", "In our tests on five chlorides and bromides, the gap in r²SCAN with a U was up to 1.5 eV too narrow.", "r²SCAN+U+rVV10 can choose the wrong magnetic order, or give one to a crystal that really has none."], "caution": "Some of these results are doubtful; see the notes after them.", "values": {"refractive_index_at_long_wavelengths": 1.76, "electronic_permittivity": 3.09, "refractive_index_at_589_nm": 1.79, "refractive_index_at_589_nm_by_polarisation": {"across c": 1.8, "along c": 1.77}, "birefringence_at_long_wavelengths": 0.03, "birefringence_at_589_nm": 0.034, "abbe_number": 29, "onset_of_direct_absorption_at_1_per_μm_eV": 4.3, "onset_above_band_gap_eV": 0.07, "onset_of_direct_absorption_at_10_per_μm_eV": 4.87, "direct_absorption_at_589_nm_per_μm": 0, "efficiency_of_an_ideal_solar_cell_0.5_μm_thick_by_direct_absorption_percent": 0.0}, "structure": {"cell": {"a": 6.506, "c": 13.22}, "sites": [["K", "2b", 0, 0, 0], ["Cd", "2c", "1/3", "2/3", 0.25], ["Cr", "2d", "2/3", "1/3", 0.25], ["Cl", "12i", 0.0302, 0.3823, 0.645]], "relaxed_in": "r²SCAN+U+rVV10 (U = 1 eV on Cr)", "starting_structure": "a calculated one from the Alexandria database"}, "ground_state": {"method": "r²SCAN+U+rVV10", "program": "dft", "energy_above_hull_meV_per_atom": 26, "magnetic_order": "antiferromagnetic"}, "notes_on_the_results": {"notes": ["Every transition is moved up by 1.21 eV, which makes the least direct gap 4.23 eV, as in HSE06. That is also its band gap.", "The transition across r²SCAN+U+rVV10's least direct gap is weak: its Kane energy 2|p|²/m is 0.02 eV, as a mean over polarisations (0.01 across c and 0.02 along c). That is summed over the 3 transitions within about 0.03 eV of the lowest. The first transition at that point whose mean Kane energy is 1 eV or more lies 1.74 eV higher.", "The polarisations' onsets lie close together: their spread, from where one reaches 1 per μm to where all do, is 0.02 eV.", "Up to 11 eV, the mean ε₂, smoothed by 0.1 eV, has 5 peaks, of which the lowest in energy and the most prominent are 0.54 at 4.5 eV, 4.0 at 6.4 eV, 3.4 at 8.0 eV and 3.1 at 9.7 eV.", "The order of its spins splits polarisations that the given structure makes alike, so the spread of the onsets is unsure, and the birefringence may owe something to that order."]}, "run_times": {"this_property": ["HSE06 single point with band energies (36 atoms, 6 k-points, bands at 7 k-points, spin-polarised): 4.4 min on 32 vCPUs (Intel Xeon).", "r²SCAN+U+rVV10 single point with independent-particle optics (36 atoms, 54 k-points, 363 bands, k·p interpolation between the k-points, spin-polarised): 5.9 min on 16 vCPUs (Intel Xeon).", "r²SCAN+U+rVV10 single point with independent-particle optics (36 atoms, 54 k-points, 1 k-point for the optics, 94 empty bands, spin-polarised): 2.5 min on 16 vCPUs (Intel Xeon).", "Together these used 4.6 vCPU-hours."]}}